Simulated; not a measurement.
{"formula": "Gd6FeCl10", "space_group": "P-1", "property": "electric field gradients and quadrupole couplings", "method": {"name": "r²SCAN+rVV10", "program": "dft", "known_error": "In our tests on 74 crystals, none a known magnet or with a U, 83 quadrupole couplings lay typically 10% from the measured ones, but small ones can be far off, and in four salts with nearly degenerate d orbitals Fe's Mössbauer splittings were mostly 1.6 to 3 times too large."}, "notes": ["The gradients are for atoms at rest. Vzz is the tensor's principal value of largest size. A coupling is the size of eQVzz/h, for the isotope's tabulated quadrupole moment Q (Stone, IAEA, INDC(NDS)-0833, 2021). A site's number counts its element's sites in the structure's order.", "Spin–orbit coupling is left out, which can move the gradients at and beside Gd. In our tests it moved some heavy elements' by next to nothing, and Bi's in Bi₂Se₃ by over half.", "The gradient at Gd1, Gd2 and Gd3 is less sure than the known error says: in our tests on three metals, Gd's was 0.4 to 1.6 times the measured one.", "The gradients are those of the magnetic state, whose order, uneven filling of the orbitals or slight distortion can give a site a gradient or an asymmetry that the structure's symmetry forbids. Where it makes a site's atoms differ, the largest is given. An NQR line leaves out the hyperfine field of that order, which would split it.", "The remaining notes are on the crystal's structure and ground state.", "Without a U, the gap in r²SCAN+rVV10 of a compound with moments on an open d shell can be several times too narrow.", "r²SCAN+rVV10 can choose the wrong magnetic order, or give one to a crystal that really has none.", "r²SCAN puts the magnetic metals Cr, Fe and Co too low in energy beside many of their compounds, so this crystal's energy above the hull may be too high."], "caution": "Some of these results are doubtful; see the notes after them.", "values": {"sites": {"Gd1": {"Vzz_1e21_V_per_m2": -5.37, "asymmetry": 0.8, "isotope": "155Gd", "quadrupole_coupling_size_MHz": 165, "highest_NQR_line_MHz": 90.9}, "Gd2": {"Vzz_1e21_V_per_m2": 7.62, "asymmetry": 0.78, "isotope": "155Gd", "quadrupole_coupling_size_MHz": 234, "highest_NQR_line_MHz": 128}, "Gd3": {"Vzz_1e21_V_per_m2": -14.6, "asymmetry": 0.45, "isotope": "155Gd", "quadrupole_coupling_size_MHz": 447, "highest_NQR_line_MHz": 231}, "Fe": {"Vzz_1e21_V_per_m2": -11.0, "asymmetry": 0.14}, "Cl1": {"Vzz_1e21_V_per_m2": -4.62, "asymmetry": 0.88, "Vzz_axis": "at 85° to its shortest bond (to Gd)", "isotope": "35Cl", "quadrupole_coupling_size_MHz": 9.12, "highest_NQR_line_MHz": 5.11}, "Cl2": {"Vzz_1e21_V_per_m2": 1.43, "asymmetry": 0.67, "Vzz_axis": "at 72° to its shortest bond (to Gd)", "isotope": "35Cl", "quadrupole_coupling_size_MHz": 2.82, "highest_NQR_line_MHz": 1.51}, "Cl3": {"Vzz_1e21_V_per_m2": -4.72, "asymmetry": 0.77, "Vzz_axis": "at 86° to its shortest bond (to Gd)", "isotope": "35Cl", "quadrupole_coupling_size_MHz": 9.32, "highest_NQR_line_MHz": 5.1}, "Cl4": {"Vzz_1e21_V_per_m2": -2.3, "asymmetry": 0.32, "Vzz_axis": "at 90° to its shortest bond (to Gd)", "isotope": "35Cl", "quadrupole_coupling_size_MHz": 4.55, "highest_NQR_line_MHz": 2.31}, "Cl5": {"Vzz_1e21_V_per_m2": -2.42, "asymmetry": 0.93, "Vzz_axis": "at 87° to its shortest bond (to Gd)", "isotope": "35Cl", "quadrupole_coupling_size_MHz": 4.78, "highest_NQR_line_MHz": 2.71}}}, "structure": {"cell": {"a": 7.101, "b": 8.722, "c": 8.688, "alpha": 110.16, "beta": 97.35, "gamma": 107.43}, "sites": [["Gd", "2i", 0.0206, 0.6939, 0.8977], ["Gd", "2i", 0.1285, 0.0477, 0.7542], ["Gd", "2i", 0.3866, 0.1567, 0.2036], ["Fe", "1a", 0, 0, 0], ["Cl", "2i", 0.0954, 0.3723, 0.8309], ["Cl", "2i", 0.1857, 0.7294, 0.6334], ["Cl", "2i", 0.2598, 0.0812, 0.4622], ["Cl", "2i", 0.3743, 0.4774, 0.287], ["Cl", "2i", 0.4479, 0.8245, 0.0782]], "relaxed_in": "r²SCAN+rVV10", "starting_structure": "a guess, made by putting other elements into another crystal's structure, and relaxing or resizing it with learned potentials"}, "ground_state": {"method": "r²SCAN+rVV10", "program": "dft", "energy_above_hull_meV_per_atom": 3, "magnetic_order": "antiferromagnetic"}, "notes_on_the_results": {"notes": ["By Löwdin's projections, Cl1's p orbital along the axis of Vzz holds 1.88 electrons, and the two across it 1.79 each on average; Cl3's p orbital along the axis of Vzz holds 1.87 electrons, and the two across it 1.78 each on average; Cl5's p orbital along the axis of Vzz holds 1.84 electrons, and the two across it 1.79 each on average. These counts move charge from anions to cations, so they compare only between sites with like neighbours, and to about 0.03 electron. In our tests an imbalance of under 0.2 electron followed the gradient poorly.", "Where the asymmetry is near 1, Vzz's sign and axis say little."]}, "run_times": {"this_property": ["r²SCAN+rVV10 single point with electric field gradients (34 atoms, 60 k-points, spin-polarised): 3.3 min on 16 vCPUs (Intel Xeon).", "r²SCAN+rVV10 single point (34 atoms, 60 k-points, spin-polarised): 5.9 min on 16 vCPUs (Intel Xeon).", "Together these used 2.4 vCPU-hours."]}}